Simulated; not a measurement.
{"formula": "Sr2GaSbTe5", "space_group": "Cmc2_1", "property": "Bader charges", "method": {"name": "r²SCAN+rVV10, with Bader's analysis of the density", "program": "our DFT code", "known_error": "In our tests on over 100 crystals, our DFT code's and VASP's mean charges of an element differed by 0.01 e in the median, and by about 0.3 e at most, in perchlorates, where our DFT code's match a calculation with all the electrons."}, "notes": ["Sites are numbered by element in the order of the structure's list, and are given only where an element's atoms differ by 0.05 e or more.", "A Bader charge is not an oxidation state: in a salt it's usually smaller, and in an alloy it also counts how the atoms share the space.", "Our own script averages the atoms' charges, and gives any maximum of the density on a bond between two like atoms of a non-metal or metalloid to those atoms.", "The values leave out spin–orbit coupling.", "The remaining notes are on the crystal's structure and ground state.", "Without spin–orbit coupling, a narrow gap in r²SCAN+rVV10 of a compound of Sb, Te, Hg or Tl can be too wide as well as too narrow."], "structure": {"cell": {"a": 4.377, "b": 19.837, "c": 13.618}, "sites": [["Sr", "4a", 0, 0.1121, 0], ["Sr", "4a", 0, 0.1256, 0.3669], ["Ga", "4a", 0, 0.4371, 0.2471], ["Sb", "4a", 0, 0.211, 0.6586], ["Te", "4a", 0, 0.0448, 0.6359], ["Te", "4a", 0, 0.2824, 0.0071], ["Te", "4a", 0, 0.3122, 0.3202], ["Te", "4a", 0, 0.3556, 0.6813], ["Te", "4a", 0, 0.4971, 0.911]], "relaxed_in": "r²SCAN+rVV10", "starting_structure": "a calculated one from the Alexandria database"}, "values": {"mean_charges_e": {"Sr": 1.49, "Ga": 0.66, "Sb": 0.69, "Te": -0.87}, "charges_of_unlike_sites_e": {"Te1": -0.63, "Te2": -0.85, "Te3": -0.77, "Te4": -1.04, "Te5": -1.04}, "mean_basin_volumes_Å3": {"Sr": 20.7, "Ga": 17.7, "Sb": 24.8, "Te": 42.3}}, "ground_state": {"method": "r²SCAN+rVV10", "program": "our DFT code", "energy_above_hull_meV_per_atom": 15, "magnetic_order": "none"}, "run_times": {"this_property": ["Our DFT code, r²SCAN+rVV10 single point with Bader charges (18 atoms, 80 k-points): 35 s on 16 vCPUs (AMD EPYC)."]}}